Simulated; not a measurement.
{"formula": "Cr2O3", "space_group": "R-3c", "property": "relaxed structure and ground state", "method": {"name": "revPBE+D3", "program": "dft", "in_general": "The crystal is relaxed with density functional theory in a plane-wave PAW code, using revPBE+D3, with spin. That is revPBE, a GGA functional, with the D3(BJ) correction for dispersion forces. DFT starts from a learned potential's guess (PET-MAD or PET-OMat) where that lies near the starting structure, and from the starting structure too where the guess goes far. A few collinear magnetic orders are tried wherever a moment survives, and the relaxation keeps the starting symmetry unless such an order lowers it. All this is at 0 K, for perfectly ordered crystals, without zero-point energy, spin–orbit coupling or a Hubbard U."}, "structure": {"cell": {"a": 4.917, "c": 13.74}, "sites": [["Cr", "12c", 0, 0, 0.1547], ["O", "18e", 0.3126, 0, 0.25]], "relaxed_in": "revPBE+D3", "starting_structure": "a measured one from the Crystallography Open Database", "before_relaxation": {"space_group": "R-3c", "cell": {"a": 4.957, "c": 13.592}, "sites": [["Cr", "12c", 0, 0, 0.1525], ["O", "18e", 0.3057, 0, 0.25]]}}, "values": {"volume_Å3_per_atom": 9.59, "density_g_per_cm3": 5.26, "formation_energy_eV_per_atom": -1.885, "band_gap_eV": 1.66, "least_direct_gap_eV": 1.68, "magnetic_order": "antiferromagnetic", "net_spin_moment_μB_per_formula_unit": 0.0, "largest_atomic_spin_moment_μB": 2.22}, "measured": ["Measured at an unlisted temperature: a = 4.957 Å and c = 13.592 Å (Sawada, Materials Research Bulletin, 1994; COD 9015000). The relaxed volume is 0.5% smaller. In the measured cell, the relaxed fractional coordinates put every atom within 0.04 Å of its measured place."], "notes_on_the_results": {"notes": ["Relaxed Cr₂O₃: space group R-3c, 10 atoms in the primitive cell, 9.59 Å³ per atom, 5.26 g/cm³", "Neighbours: Cr has 6 O (3 at 1.96 and 3 at 2.02 Å) [CrO₆ octahedron, angles 82 to 97°]. O has 4 Cr (2 at 1.96 and 2 at 2.02 Å). The shortest Cr–Cr distance is 2.62 Å.", "Formation energy: −1.885 eV per atom, from antiferromagnetic bcc Cr (space group Im-3m) and O₂ molecules.", "Magnetism: antiferromagnetic, with no net moment. Spins are opposed in all of the Cr–Cr pairs at 2.62 Å and in all at 2.86 Å. The spins form alternating (012) layers, 1.4 to 2.2 Å apart. The moments within atomic spheres, whose radii are about 0.4 of each atom's shortest bond and so grow with it, are Cr ±2.22 μB.", "This is the lowest state found from 12 collinear starts. On the structure relaxed from parallel spins, rougher runs with fewer k-points give the states these energies in meV per Cr, by the share of Cr–Cr pairs that are opposed: this order (all at 2.71 Å, all at 2.93 Å and none at 3.67 Å), −88; all at 2.71 Å, 2/3 at 2.93 Å and 1/3 at 3.67 Å, −60; all at 2.71 Å, half at 2.93 Å and half at 3.67 Å, −45; none at 2.71 Å, all at 2.93 Å and all at 3.67 Å, −36; parallel, 0. With each relaxed and with the full k-points, this state lies 124 meV per Cr below parallel spins. The list leaves out further states, from −31 up.", "Band gap (revPBE+D3): 1.66 eV, indirect, from a point near k = (0.22, 0.22, 0) to a point near k = (0, 0.35, 0.65). The least direct gap is 1.68 eV, at a point near k = (0, 0.36, 0.78). Here k is in the reciprocal axes of the conventional cell."]}, "run_times": {"this_calculation": ["revPBE+D3 single point, 17 runs: from 1 s (10 atoms, 5×5×5 k-mesh, light settings) to 13 s (10 atoms, 432 k-points, spin-polarised) on 4 vCPUs (Intel Xeon), summing to 1.8 min.", "revPBE+D3 relaxation, 3 runs (10 atoms, spin-polarised): from 10 s (6×6×6 k-mesh, 2 steps) to 29 s (108 k-points, 7 steps) on 4 vCPUs (Intel Xeon), summing to 55 s.", "revPBE+D3 relaxation (20 atoms, 48 k-points, spin-polarised, 6 steps): 39 s on 16 vCPUs (Intel Xeon).", "revPBE+D3 single point with band energies, 2 runs (10 atoms, 432 k-points, spin-polarised): 34 s (bands at 92 k-points) and 67 s (bands at 55 k-points) on 4 vCPUs (Intel Xeon).", "s-dftd3, D3 dispersion energies at several volumes (10 atoms): 1 s on 4 vCPUs (AMD EPYC).", "Together these used 28 vCPU-minutes."]}}